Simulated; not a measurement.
{"formula": "Cs2Li14Pb3O14", "space_group": "Immm", "property": "large polarons", "method": {"name": "r²SCAN, by Fröhlich's model and Feynman's solution of it, from the band masses, the Born charges and the vibrations at Γ", "program": "dft", "known_error": "In our tests on six simple semiconductors and halides, the electrons' coupling lay within 20% of the value that follows from measurements in five (listed by Devreese, arXiv:cond-mat/0004497) and was half of it in CuCl (whose measured phonon we took from memory), and holes, edges of d or f bands and compounds of Pb, Bi or Po weren't tested."}, "notes": ["Spin–orbit coupling is left out. Where an edge is made of the levels of Pb, other than s levels, it can change that carrier's mass severalfold, and the other values change with the mass.", "Masses are in electron masses, at the polar phonons' energy from each band edge, and α is the Fröhlich coupling. The model leaves out short-range forces, which can trap a carrier whatever its α.", "Here k is in the reciprocal vectors of the cell that is given.", "The remaining notes are on the crystal's structure and ground state.", "The gap in r²SCAN is typically 20 to 30% too narrow, by our tests."], "caution": "Some of these results are doubtful; see the notes after them.", "values": {"electron_frohlich_coupling": 2.22, "electron_polaron_binding_meV": 136, "electron_polaron_mass_m_e": 0.92, "hole_frohlich_coupling": null, "hole_polaron_binding_meV": null, "hole_polaron_mass_m_e": null, "mean_longitudinal_polar_phonon_meV": 59}, "structure": {"cell": {"a": 7.323, "b": 7.994, "c": 12.95}, "sites": [["Cs", "4e", 0.2665, 0, 0], ["Li", "4g", 0, 0.3432, 0], ["Li", "8l", 0, 0.3543, 0.2683], ["Li", "16o", 0.2273, 0.3451, 0.1352], ["Pb", "2c", 0.5, 0.5, 0], ["Pb", "4i", 0, 0, 0.2298], ["O", "4f", 0.2056, 0.5, 0], ["O", "8l", 0, 0.1847, 0.3722], ["O", "8l", 0, 0.2208, 0.1318], ["O", "8m", 0.2908, 0, 0.2506]], "relaxed_in": "r²SCAN", "starting_structure": "a calculated one from the Materials Cloud three-dimensional crystals database, as copied in the data set Massive Atomic Diversity"}, "ground_state": {"method": "r²SCAN", "program": "dft", "energy_above_hull_meV_per_atom": 0, "magnetic_order": "none"}, "notes_on_the_results": {"notes": ["ε∞ is 3.62 and ε₀ is 10.6, and 1/ε∞ − 1/ε₀, as a mean over directions, is 0.181. The longitudinal polar modes that screen most lie between 27 and 84 meV. One mean stands for them only roughly.", "Electrons, at Γ: the conductivity mass is 0.59, and α uses ⟨√m⟩² = 0.60. Summed over the polar modes, α is 2.22, and with a mean phonon of 59 meV the length √(ħ/2mω) is 10.3 Å. The polaron is bound by 136 meV, and its mass is 0.92.", "Holes, at the zone-boundary point k = (0.5, 0.5, 0.5): the conductivity mass is 3.1, and α uses ⟨√m⟩² = 4.1. Summed over the polar modes, α is 5.88, and with a mean phonon of 59 meV the length √(ħ/2mω) is 3.9 Å. The polaron is bound by 389 meV, and its mass is 46. With the band's anisotropy, the coupling is taken to add to the polaron's mass as α = 7.03 would in a round band. By direction and band, the masses run from about 1.7 to 14 or more, so one mass stands for them only roughly. The polaron's binding and mass are unsure, since so strongly coupled a carrier may well trap itself and hop, which a large polaron's model doesn't describe. None of these numbers for the holes counts as a value, since in r²SCAN another valley at a point near k = (0.59, 0, 0), or a flat stretch of the band, lies within 0.05 eV of their edge, and the model leaves that out."]}, "run_times": {"this_property": ["r²SCAN DFPT Γ-point phonons, permittivity and Born charges with their ground state (33 atoms, 48 k-points, further k-points of its own for the field's response): 73 s on 16 vCPUs (Intel Xeon).", "r²SCAN single point with band energies, 4 runs (33 atoms, 32 k-points): from 8 s (bands at 15 k-points) to 28 s (bands at 56 k-points) on 16 vCPUs (Intel Xeon), summing to 72 s.", "r²SCAN single point with band energies (33 atoms, 32 k-points, bands at 7 k-points): 20 s on 4 vCPUs (Intel Xeon).", "Together these used 40 vCPU-minutes."]}}